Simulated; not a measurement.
{"formula": "ZrFe5", "space_group": "P6/mmm", "property": "relaxed structure and formation energy", "method": {"name": "r²SCAN", "program": "dft", "known_error": "On magnetic metals in our tests, it missed measured formation enthalpies by 0.08 eV per atom and volumes by 2% on average. Its competing phases and elements may have used any of our builds. Put on one zero, their energies agreed within 0.13 meV per atom in nine of ten, but about one magnetic run in fifty ended in another state."}, "notes": ["A learned potential took the relaxation's first steps, and DFT finished it. No distortion of lower symmetry was looked for, except any that an order of spins or orbitals brings, so the crystal may be unstable against one.", "The hull is built from a list of measured and predicted phases of these elements, in the same method. Most of those were relaxed by a learned potential and then loosely by DFT, which in a few left the potential's cell as it was.", "In our tests the cohesive energies of 22 transition metals missed by 0.4 eV per atom on average, and a compound carries its elements' errors in proportion.", "The states at the Fermi level are averaged over about 0.1 eV.", "A label such as Fe1 counts that element's sites, in the structure's order.", "The formation energy is relative to ω-Zr (lower in r²SCAN than its usual form) and ferromagnetic bcc Fe.", "r²SCAN puts the magnetic metals Cr, Fe and Co too low in energy beside many of their compounds, so one that has been made can seem unstable, most of all where that element is among its competing phases. In our tests, the formation energies of CoSb, Co₂P, Zr₂Co, HfCo₂, FeGe, FeSi and Cr₃Si lay about 0.1 to 0.2 eV per atom above measured ones, but those of Pt's alloys with Cr or Fe (CrPt₃, FePt, FePt₃ and Fe₃Pt) lay about as far below.", "r²SCAN can give a metal moments that are too large, or that the real one lacks, and can choose the wrong order."], "values": {"formation_energy_eV_per_atom": -0.025, "energy_above_hull_meV_per_atom": 88, "cohesive_energy_eV_per_atom": 4.86, "band_gap_eV": 0.0, "states_at_fermi_level_per_eV_per_atom": 0.51, "unenhanced_sommerfeld_coefficient_mJ_per_K2_per_mol_of_atoms": 1.2, "density_g_per_cm3": 7.39, "volume_Å3_per_atom": 13.87, "magnetic_order": "ferrimagnetic", "kind_of_order_is_decided_in_this_method": true, "net_moment_μB_per_formula_unit": 11.34, "dimensions_of_bonding": 3, "is_polar": false, "nearest_neighbours_Å": {"Fe–Fe": 2.44, "Zr–Fe": 2.84}, "neighbours": {"Zr": "18 Fe (6 at 2.84 and 12 at 3.16 Å)", "Fe1": "9 Fe (6 at 2.44 and 3 at 2.84 Å) and 3 Zr at 2.84 Å", "Fe2": "8 Fe (4 at 2.44 and 4 at 2.46 Å) and 4 Zr at 3.16 Å [icosahedron]"}, "shortest_distances_of_other_pairs_Å": {"Zr–Zr": 3.98}, "lowest_mixture_of_other_formulas": [{"formula": "Zr6Fe23", "space_group": "Fm-3m", "share_of_atoms": 0.806, "formation_energy_eV_per_atom": -0.129, "structure_is_from": "the Materials Project"}, {"formula": "Fe", "share_of_atoms": 0.194}], "energy_above_that_mixture_meV_per_atom": 79}, "structure": {"cell": {"a": 4.912, "c": 3.983}, "sites": [["Zr", "1a", 0, 0, 0], ["Fe", "2c", "1/3", "2/3", 0], ["Fe", "3g", 0.5, 0, 0.5]], "relaxed_in": "r²SCAN", "before_relaxation": {"source": "a calculated one from the Alexandria database", "space_group": "P6/mmm", "cell": {"a": 4.858, "c": 3.955}, "sites": [["Zr", "1a", 0, 0, 0], ["Fe", "2c", "1/3", "2/3", 0], ["Fe", "3g", 0.5, 0, 0.5]]}}, "notes_on_the_results": {"notes": ["The crystal lies 88 meV per atom above another structure of this formula, one built by analogy with a form of ZrNi₅, in space group F-43m. That structure has a formation energy of −0.113 eV per atom and 13.6 Å³ per atom, and is listed with 6 atoms in its primitive cell. On its own mesh of k-points, that structure's gap is zero in r²SCAN."]}, "run_times": {"relaxation_and_ground_state": ["The learned potential PET-OMat, first guess at the structure, which DFT may not use (6 atoms): 11 s on 4 vCPUs (AMD EPYC).", "r²SCAN single point, 2 runs (6 atoms, spin-polarised): 14 s (150 k-points) and 16 s (441 k-points, light settings) on 4 vCPUs (Intel Xeon).", "r²SCAN relaxation, 4 runs (spin-polarised): from 5 s (6 atoms, 640 k-points, 6 steps) to 28 s (12 atoms, 252 k-points, 6 steps) on 16 vCPUs, summing to 58 s.", "r²SCAN single point, 13 runs: from 5 s (6 atoms, 441 k-points, light settings) to 31 s (12 atoms, 245 k-points, spin-polarised, light settings) on 4 vCPUs (Intel Xeon), summing to 3.4 min.", "r²SCAN single point, 2 runs (12 atoms, spin-polarised): 14 s (245 k-points, light settings) and 16 s (504 k-points) on 16 vCPUs (AMD EPYC).", "r²SCAN single point with band energies (6 atoms, 1,300 k-points, bands at 234 k-points, spin-polarised): 16 s on 16 vCPUs (Intel Xeon).", "Together these used 44 vCPU-minutes."]}}